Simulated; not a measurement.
{"material": "amorphous Y₀.₇Zr₀.₃O₁.₆₅ on Si", "family": "amorphous insulators on silicon, germanium and other cubic channels", "design": {"channel": "Si", "host": "Y", "guest": "Zr", "share": 0.3, "nitrogen": 0}, "what": "one cell of amorphous Y₀.₇Zr₀.₃O₁.₆₅", "formula": "Y26Zr11O61", "method": "Quenched from the melt with the learned potential PET-MAD, which also gave the vibrations, and relaxed with its cell in r²SCAN (our DFT code). The gap with vibrations is from one snapshot, so its difference from the gap at rest is noisy. A gap is at Γ. It passes over one filled level for every 20 anions, and up to as many empty ones that are spread over fewer than ten atoms. The optical permittivity is from r²SCAN in VASP.", "check_against_measurements": {"summary": "This method failed its check, against internal photoemission from one group on 12 channels and photoemission from seven groups on silicon. Between channels, a change in the insulator's conduction edge over the channel's valence edge was 0.68 eV off (root mean square), where 0.5 was allowed and predicting no change gives 0.70. A change of insulator was 0.69 eV off for electrons, against 0.64, and 0.87 for holes, against 0.92. Without silica, both were about twice as far off as predicting no change. Against internal photoemission, the conduction edges of insulators other than silica lay 0.5 eV too low on silicon, on average, and 0.5 eV too high on germanium. Barriers for holes were 0.7 eV too high on average, and Al₂O₃'s and HfO₂'s on silicon 0.9 to 2.3 eV too high. Nine of the alloy channels weren't compared, SiGe among them. The channel's gap, which the barrier for electrons subtracts, is unchecked, as are the density, the permittivity and the bonds.", "properties": {}}, "caveats": ["By our own rule, a cell is partly crystallised if its cations' strongest Bragg peak is over half a perfect crystal's. Glassy ones have 0.15 to 0.4 of it, and some lie between.", "The hybrid's gaps of these glasses can miss those of real films by about 2 eV either way. Silica's is 9.9 eV against a measured 8.9 (Afanas'ev and Stesmans, 2000)."], "quench_ps": 13.8, "partly_crystallised": false, "density_g_cm3": 5.149, "optical_permittivity_zz": 4.036, "gap_ev": {"r2scan": 4.303, "hse06": 5.351, "dielectric_dependent_pbe0": 6.087, "dielectric_dependent_pbe0_with_vibrations": 5.958}, "cations": {"Y": {"anions_around": 6.615, "median_bond_angstrom": 2.316}, "Zr": {"anions_around": 6.0, "median_bond_angstrom": 2.118}}, "largest_force_left_ev_angstrom": 0.054, "structure_from_learned_potential": {"lattice_angstrom": [[11.154, 0.0, 0.0], [0.0, 11.154, 0.0], [0.0, 0.0, 11.154]], "sites_fractional": [["Y", 0.0319, 0.5567, 0.4809], ["O", 0.7997, 0.7765, 0.1838], ["O", 0.6438, 0.8636, 0.5803], ["Zr", 0.6903, 0.0563, 0.638], ["Y", 0.5988, 0.7415, 0.1078], ["Y", 0.4832, 0.2681, 0.548], ["Zr", 0.0701, 0.5378, 0.0463], ["Y", 0.7413, 0.3778, 0.1002], ["O", 0.1085, 0.3792, 0.4338], ["O", 0.3223, 0.2203, 0.6869], ["O", 0.1909, 0.8135, 0.8347], ["Y", 0.1924, 0.2269, 0.5423], ["O", 0.1262, 0.4553, 0.2014], ["O", 0.5581, 0.0585, 0.3508], ["O", 0.8287, 0.1425, 0.9796], ["Zr", 0.4023, 0.4703, 0.0773], ["Y", 0.752, 0.1074, 0.3505], ["O", 0.0117, 0.8394, 0.5845], ["Y", 0.2418, 0.3961, 0.7663], ["Zr", 0.4146, 0.9586, 0.0184], ["O", 0.0712, 0.7081, 0.1524], ["O", 0.6922, 0.2087, 0.5208], ["O", 0.9787, 0.933, 0.0482], ["O", 0.046, 0.252, 0.6775], ["Zr", 0.5524, 0.5782, 0.3502], ["Y", 0.2895, 0.4237, 0.3473], ["O", 0.5441, 0.7539, 0.3032], ["O", 0.0974, 0.3919, 0.9236], ["Y", 0.6167, 0.7973, 0.7682], ["Y", 0.8749, 0.2879, 0.5587], ["Y", 0.1795, 0.8455, 0.4793], ["O", 0.829, 0.9969, 0.5255], ["Zr", 0.9703, 0.8474, 0.2158], ["O", 0.4062, 0.7877, 0.0764], ["Y", 0.3311, 0.6176, 0.5854], ["Y", 0.7685, 0.9535, 0.9781], ["O", 0.2145, 0.6442, 0.4101], ["Y", 0.5014, 0.2251, 0.2374], ["O", 0.0702, 0.1355, 0.9499], ["O", 0.6948, 0.2421, 0.229], ["Y", 0.9286, 0.2691, 0.8605], ["O", 0.9036, 0.4629, 0.335], ["O", 0.2904, 0.0519, 0.8995], ["O", 0.6965, 0.9732, 0.7989], ["O", 0.5829, 0.3797, 0.6691], ["Zr", 0.9557, 0.1208, 0.1055], ["Y", 0.2657, 0.7305, 0.2099], ["O", 0.3533, 0.3631, 0.9223], ["O", 0.8624, 0.013, 0.2177], ["O", 0.0067, 0.6351, 0.8919], ["O", 0.8784, 0.474, 0.5936], ["O", 0.2246, 0.9235, 0.0924], ["Y", 0.2415, 0.2272, 0.021], ["O", 0.5078, 0.0705, 0.6175], ["Y", 0.9879, 0.0312, 0.6505], ["Y", 0.3442, 0.6991, 0.8976], ["O", 0.5063, 0.5921, 0.9819], ["O", 0.116, 0.1808, 0.1892], ["O", 0.1269, 0.6253, 0.6465], ["O", 0.7666, 0.4052, 0.8977], ["O", 0.1781, 0.0287, 0.5828], ["O", 0.9357, 0.2062, 0.3923], ["O", 0.7282, 0.6234, 0.4235], ["O", 0.5501, 0.3608, 0.0568], ["O", 0.3938, 0.5677, 0.2393], ["Y", 0.8259, 0.7961, 0.5211], ["O", 0.3508, 0.8313, 0.585], ["Y", 0.8134, 0.6027, 0.8893], ["Y", 0.5552, 0.4349, 0.8512], ["O", 0.0878, 0.932, 0.3219], ["Y", 0.3454, 0.0064, 0.7068], ["O", 0.4465, 0.8703, 0.8444], ["Y", 0.4952, 0.8924, 0.436], ["O", 0.8826, 0.5438, 0.0866], ["O", 0.9894, 0.9249, 0.8097], ["O", 0.5139, 0.6077, 0.5224], ["Zr", 0.1273, 0.9536, 0.9381], ["O", 0.3061, 0.4171, 0.5574], ["O", 0.3216, 0.8835, 0.3378], ["Zr", 0.8298, 0.6123, 0.2612], ["O", 0.6412, 0.5981, 0.7748], ["O", 0.4993, 0.39, 0.374], ["O", 0.7178, 0.7635, 0.9425], ["O", 0.8455, 0.7109, 0.7036], ["O", 0.5897, 0.946, 0.0609], ["O", 0.9446, 0.718, 0.3726], ["O", 0.3593, 0.5558, 0.7688], ["Y", 0.6889, 0.5312, 0.6032], ["O", 0.6649, 0.5523, 0.1995], ["O", 0.3799, 0.1058, 0.1249], ["Y", 0.2459, 0.05, 0.2673], ["O", 0.9272, 0.303, 0.1189], ["O", 0.252, 0.5887, 0.0323], ["Zr", 0.0308, 0.7447, 0.7476], ["O", 0.3214, 0.2021, 0.3912], ["O", 0.3328, 0.3332, 0.1732], ["Zr", 0.0132, 0.3309, 0.2797], ["O", 0.8355, 0.1603, 0.7118]]}, "structure_after_r2scan": {"lattice_angstrom": [[11.201, 0.056, -0.13], [0.056, 10.96, -0.044], [-0.13, -0.044, 11.274]], "sites_fractional": [["Y", 0.035, 0.561, 0.4843], ["O", 0.7961, 0.7763, 0.1834], ["O", 0.6479, 0.8624, 0.5807], ["Zr", 0.6942, 0.0562, 0.6339], ["Y", 0.5995, 0.7441, 0.1076], ["Y", 0.4809, 0.2682, 0.5453], ["Zr", 0.0676, 0.5395, 0.0518], ["Y", 0.7395, 0.3723, 0.0927], ["O", 0.1132, 0.3838, 0.4352], ["O", 0.3237, 0.2209, 0.686], ["O", 0.1893, 0.8048, 0.8392], ["Y", 0.1935, 0.229, 0.542], ["O", 0.126, 0.4542, 0.2045], ["O", 0.5634, 0.0605, 0.3532], ["O", 0.8235, 0.1523, 0.9808], ["Zr", 0.4026, 0.4692, 0.0771], ["Y", 0.7566, 0.1088, 0.3516], ["O", 0.0213, 0.8174, 0.5825], ["Y", 0.2287, 0.4041, 0.7656], ["Zr", 0.4108, 0.962, 0.0164], ["O", 0.0725, 0.7092, 0.1511], ["O", 0.6995, 0.2103, 0.5216], ["O", 0.9737, 0.9307, 0.0443], ["O", 0.0525, 0.2648, 0.6792], ["Zr", 0.5524, 0.5791, 0.3478], ["Y", 0.2903, 0.4247, 0.3457], ["O", 0.5461, 0.7572, 0.3017], ["O", 0.0954, 0.3889, 0.9289], ["Y", 0.6132, 0.8016, 0.7662], ["Y", 0.8813, 0.2921, 0.5605], ["Y", 0.1843, 0.8492, 0.4753], ["O", 0.8329, 0.9897, 0.5246], ["Zr", 0.9661, 0.8472, 0.215], ["O", 0.4066, 0.79, 0.0757], ["Y", 0.3348, 0.6149, 0.5879], ["Y", 0.7611, 0.9603, 0.9774], ["O", 0.2118, 0.6457, 0.4221], ["Y", 0.5051, 0.2246, 0.2349], ["O", 0.0644, 0.1349, 0.9506], ["O", 0.6966, 0.2431, 0.2297], ["Y", 0.9278, 0.2708, 0.8585], ["O", 0.9078, 0.4643, 0.3406], ["O", 0.2832, 0.0529, 0.898], ["O", 0.6934, 0.981, 0.7972], ["O", 0.5821, 0.3769, 0.6694], ["Zr", 0.9555, 0.1224, 0.103], ["Y", 0.2664, 0.7363, 0.2043], ["O", 0.3452, 0.3668, 0.9235], ["O", 0.8649, 0.0168, 0.2159], ["O", 0.0031, 0.6325, 0.8965], ["O", 0.8763, 0.4813, 0.5926], ["O", 0.2234, 0.924, 0.0903], ["Y", 0.235, 0.2324, 0.0195], ["O", 0.5101, 0.0689, 0.6136], ["Y", 0.9912, 0.0251, 0.6461], ["Y", 0.3472, 0.6972, 0.8991], ["O", 0.5074, 0.5918, 0.984], ["O", 0.114, 0.1816, 0.1889], ["O", 0.1323, 0.5933, 0.6663], ["O", 0.7668, 0.4061, 0.8948], ["O", 0.1774, 0.0281, 0.5836], ["O", 0.9446, 0.204, 0.4006], ["O", 0.7265, 0.6201, 0.4233], ["O", 0.5473, 0.3539, 0.0529], ["O", 0.391, 0.5707, 0.2399], ["Y", 0.8262, 0.7872, 0.5243], ["O", 0.3543, 0.8324, 0.5862], ["Y", 0.8103, 0.6054, 0.8896], ["Y", 0.5454, 0.4373, 0.8469], ["O", 0.0915, 0.9297, 0.3167], ["Y", 0.3473, 0.0106, 0.7072], ["O", 0.4448, 0.8719, 0.8444], ["Y", 0.4972, 0.8943, 0.4385], ["O", 0.8796, 0.5445, 0.0884], ["O", 0.9932, 0.9207, 0.8031], ["O", 0.5126, 0.6094, 0.5181], ["Zr", 0.1228, 0.9505, 0.9374], ["O", 0.3152, 0.4145, 0.5516], ["O", 0.3246, 0.8845, 0.3385], ["Zr", 0.8258, 0.6085, 0.2621], ["O", 0.6378, 0.6004, 0.7717], ["O", 0.5003, 0.3879, 0.3716], ["O", 0.7115, 0.7678, 0.9415], ["O", 0.8468, 0.7123, 0.7092], ["O", 0.5865, 0.9535, 0.0593], ["O", 0.9405, 0.7195, 0.3684], ["O", 0.3692, 0.5517, 0.7697], ["Y", 0.6841, 0.5281, 0.6034], ["O", 0.6612, 0.5496, 0.1979], ["O", 0.3772, 0.1071, 0.1249], ["Y", 0.2476, 0.0524, 0.2647], ["O", 0.9245, 0.3046, 0.1277], ["O", 0.2513, 0.5897, 0.0326], ["Zr", 0.0345, 0.7327, 0.7502], ["O", 0.3176, 0.2006, 0.3909], ["O", 0.3338, 0.3342, 0.1723], ["Zr", 0.0154, 0.3294, 0.2843], ["O", 0.8459, 0.1572, 0.7086]]}, "run_times": ["r²SCAN and HSE06 on the channel's crystal in our DFT code (8 atoms): 26 s on 16 vCPUs (Intel Xeon).", "melt, quench and vibrations of the glass with PET-MAD, 6 runs (98 atoms): 1,967 to 2,085 s each on 4 vCPUs (AMD EPYC).", "r²SCAN relaxation of the glass in our DFT code, 6 runs (98 atoms): 103 to 769 s each on 16 vCPUs (AMD EPYC, Intel Xeon).", "levels of the glass in our DFT code, once with HSE06 and twice with dielectric-dependent PBE0, 6 runs (98 atoms): 238 to 758 s each on 16 vCPUs (AMD EPYC, Intel Xeon).", "melt and quench of the insulator on the channel with PET-MAD, 10 runs (210 atoms): 757 to 1,905 s each on 16 vCPUs (AMD EPYC, Intel Xeon).", "r²SCAN relaxation of the stack in our DFT code, 10 runs (210 atoms): 91 to 333 s each on 16 vCPUs (AMD EPYC, Intel Xeon)."]}